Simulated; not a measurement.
{"formula": "EuMg2", "space_group": "P6_3/mmc", "property": "plasma frequency and Fermi velocity", "method": {"name": "r²SCAN", "program": "The DFT code and BoltzTraP2 26.3.1", "known_error": "In our tests on 28 metals, its plasma frequencies missed the measured ones by 13% in the median and were mostly too high, most of all in the magnets Fe and FeSn, at 1.7 and 2.6 times the measured."}, "notes": ["BoltzTraP2 interpolated the bands from 959 irreducible k-points. The sums over the Fermi surface are at 300 K, without spin–orbit coupling, averaged over magnetic domains. The plasma frequency is Drude's, unscreened. All electrons are taken to have one mean free path λ, which isn't calculated. Correlations that make electrons heavier are left out.", "These are the figures of the magnetic order that is given, and can change much with that order.", "The remaining notes are on the crystal's structure and ground state.", "r²SCAN puts Eu's filled 4f levels too high, which narrows the gap of a compound of divalent Eu or closes it, and its volume can be 5% too small.", "r²SCAN can choose the wrong magnetic order in a metal."], "caution": "The crystal's structure or ground state is in some doubt; see the notes after the results.", "values": {"plasma_frequency_eV": 2.34, "rms_fermi_velocity_1e5_m_per_s": 3.09, "resistivity_times_mean_free_path_1e-16_ohm_m2": 29.9, "lowest_plasma_frequency_eV": 2.07, "highest_plasma_frequency_eV": 2.47, "resistivity_times_mean_free_path_along_best_axis_1e-16_ohm_m2": 26.9, "resistivity_times_mean_free_path_along_worst_axis_1e-16_ohm_m2": 38.4}, "structure": {"cell": {"a": 6.296, "c": 10.198}, "sites": [["Eu", "4f", "1/3", "2/3", 0.0593], ["Mg", "2a", 0, 0, 0], ["Mg", "6h", 0.8331, 0.6662, 0.25]], "relaxed_in": "r²SCAN", "starting_structure": "a measured one from the Crystallography Open Database"}, "ground_state": {"method": "r²SCAN", "program": "dft", "energy_above_hull_meV_per_atom": 0, "magnetic_order": "antiferromagnetic"}, "notes_on_the_results": {"notes": ["The plasma frequency is 2.47 eV in the ab plane and 2.07 along c, with a root mean square of 2.34. On their own k-mesh, these sums have 0.64 states per eV and atom at the Fermi level.", "The resistivity times λ is 26.9 × 10⁻¹⁶ Ω m² in the ab plane and 38.4 along c, with a harmonic mean of 29.9.", "The remaining notes are on the crystal's structure and ground state.", "In its magnetic order, a distortion strains the crystal by up to 0.2% and shifts atoms by up to 0.02 Å, which is averaged out in the structure that is given."]}, "run_times": {"this_property": ["r²SCAN single point with band energies, 12 runs (24 atoms, 160 k-points, spin-polarised): from 60 s (bands at 30 k-points) to 4.5 min (bands at 320 k-points) on 16 vCPUs (AMD EPYC), summing to 31 min.", "BoltzTraP2, band interpolation and Boltzmann transport, 5 runs (24 atoms, 72 bands): from 6 s (156 irreducible k-points) to 18 s (959 irreducible k-points) on 4 vCPUs (AMD EPYC), summing to 48 s.", "Together these used 8.4 vCPU-hours."]}}